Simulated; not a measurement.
{"formula": "W2SeS3", "space_group": "Pm", "property": "spin–orbit splittings at the band edges", "method": {"name": "r²SCAN with spin–orbit coupling", "program": "dft", "known_error": "In our tests on 11 semiconductors with no atom heavier than tellurium, r²SCAN's split-off energies were typically 5% under the measured ones (in Carrier and Wei, arXiv:cond-mat/0403409), while its gaps are usually too narrow, and its spin splittings have had only one test against measurement (Sakano et al., arXiv:1205.3005)."}, "notes": ["The bands, and so the gap, were made self-consistent with spin–orbit coupling, with no atom moved.", "Coordinates of k are in the reciprocal axes of the conventional cell.", "The remaining notes are on the crystal's structure and ground state.", "The gap in r²SCAN+rVV10 is typically 20 to 30% too narrow, by our tests.", "With spin–orbit coupling a gap in r²SCAN+rVV10 is usually too narrow, so it needn't be nearer the real one than the gap without."], "caution": "The crystal's structure or ground state is in some doubt; see the notes after the results.", "values": {"r²SCAN_gap_without_the_coupling_eV": 1.14, "r²SCAN_gap_with_the_coupling_eV": 1.01, "valence_top_at": "zone-boundary point k = (0, 0, 0.5)", "conduction_bottom_at": "near k = (0, 0.36, 0)", "valence_spin_splitting_meV": 0, "valence_spin_splitting_coefficient_α_eV_Å": "under 0.05", "conduction_spin_splitting_meV": 170}, "structure": {"cell": {"a": 5.544, "b": 3.204, "c": 7.343, "beta": 120.31}, "sites": [["W", "1a", 0, 0, 0], ["W", "1b", 0.4943, 0.5, 0.9994], ["Se", "1a", 0.8442, 0, 0.2696], ["S", "1a", 0.5032, 0, 0.758], ["S", "1b", -0.0016, 0.5, 0.7539], ["S", "1b", 0.3274, 0.5, 0.2443]], "relaxed_in": "r²SCAN+rVV10", "starting_structure": "a calculated one from the Open Quantum Materials Database"}, "ground_state": {"method": "r²SCAN+rVV10", "program": "dft", "energy_above_hull_meV_per_atom": 3, "magnetic_order": "none"}, "notes_on_the_results": {"notes": ["Without the coupling, neither edge is a threefold level that lies clear of the other bands, so no split-off energy is given.", "Spins at the valence edge: the band's two branches lie within 1 meV of each other. Near the zone-boundary point k = (0, 0, 0.5) they have no splitting that is linear in k, or one with a coefficient under 0.05 eV Å.", "Spins at the conduction edge: the band's two branches lie 167 meV apart, with their spins along [1 0 1]. The edge is a valley away from the k-points at which time reversal makes them meet, so it has no linear coefficient. Of such points the band comes nearest to the edge at the zone-boundary point k = (0, 0.5, 0), 383 meV higher, near which its branches part by 2αk, with α of 1.25 eV Å along [0 1 0], 0.30 roughly along [1 0 3], and next to nothing at right angles to both.", "The remaining notes are on the crystal's structure and ground state.", "The crystal's relaxation moved far from the starting structure."]}, "run_times": {"this_property": ["r²SCAN single point, 2 runs (6 atoms): 7 s (72 k-points) and 13 s (320 k-points) on 4 vCPUs (AMD EPYC).", "r²SCAN single point with band energies, 2 runs (6 atoms, 72 k-points): 9 s (bands at 40 k-points) and 18 s (bands at 165 k-points) on 4 vCPUs (AMD EPYC).", "r²SCAN+SOC single point with band energies (6 atoms, 72 k-points, with a search for the band edges over many further k-points): 13 s on 16 vCPUs (AMD EPYC).", "Together these used 6.6 vCPU-minutes."]}}